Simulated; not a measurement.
{"formula": "Ag5Co2F12", "space_group": "C2/m", "property": "band gap", "method": {"name": "HSE06, without phonons or spin–orbit coupling", "program": "dft", "known_error": "In our tests on 44 magnetic insulators of 3d metals, HSE06 missed the measured gap, mostly an edge of absorption, by 0.7 eV on average, and was usually too wide."}, "notes": ["Whether the gap is direct is judged in the zone of the magnetic cell, which is twice as large as the crystal's primitive cell and folds its bands.", "HSE06 can hold up moments and open a false gap in a compound that is really a metal, as many with one d electron or a mixed valence are.", "The remaining notes are on the crystal's structure and ground state.", "r²SCAN+U can choose the wrong magnetic order, or give one to a crystal that really has none."], "structure": {"cell": {"a": 12.495, "b": 6.1, "c": 7.482, "beta": 108.69}, "sites": [["Ag", "2a", 0, 0, 0], ["Ag", "4i", 0.2948, 0, 0.106], ["Ag", "4i", 0.3007, 0, 0.6908], ["Co", "4h", 0, 0.2487, 0.5], ["F", "4i", -0.0063, 0, 0.3292], ["F", "4i", 0.5037, 0, 0.6759], ["F", "8j", 0.1345, 0.2344, 0.0663], ["F", "8j", 0.1549, 0.2637, 0.5726]], "relaxed_in": "r²SCAN+U (U = 2.3 eV on Co)", "starting_structure": "a calculated one from the Alexandria database"}, "values": {"band_gap_eV": 1.56, "gap_type": "indirect", "least_direct_gap_eV": 1.6, "sizes_of_the_largest_moments_within_atomic_spheres_μB": {"Co": 3.12, "Ag": 0.58, "F": 0.16}}, "ground_state": {"method": "r²SCAN+U", "program": "dft", "energy_above_hull_meV_per_atom": 21, "band_gap_eV": 0.17, "magnetic_order": "antiferromagnetic"}, "run_times": {"this_property": ["HSE06 single point with band energies, 2 runs (38 atoms, 12 k-points, spin-polarised): 88 s (bands at 6 k-points) and 97 s (bands at 5 k-points) on 32 vCPUs (AMD EPYC)."]}}